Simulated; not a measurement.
{"series": "Core levels after a step on hydroxylated α-Al₂O₃(0001), with 15.3 bridging OH per nm²: GaMe₃ loses one Me after another, the first as it arrives from the gas", "what_changes": "the number of ligands already lost", "about": "These values are gathered from the members' own records, and the series may have further members that aren't given here. A pair of members is compared in the methods that have both. The methods disagree on it if two put it in opposite orders, each by more than any stated margin, and it's otherwise too close to tell if one is within that margin. Signs are counted likewise. A percentage is null where the mean size is within the margin. Agreement between methods doesn't show that they're right.", "quantities": [{"quantity": "Ga 2p3/2 binding energy from the clean face's vacuum level, in eV", "methods_and_checks": ["Plane-wave PAW DFT in VASP 6.6.1, as the difference of total energies with and without a core hole, corrected on a surface for the hole's periodic images. Each functional takes the same structure, which r²SCAN+rVV10 in our DFT code relaxed, mostly from a learned potential's proposal. Each element's binding energies are tied to one measured line, so the functionals' agreement on their size shows little, and it's their changes between members that test them. The runs have a frozen core, and on our test molecules r²SCAN's 2p shifts of Al, Si, P and S were on average 6 to 7% larger than all-electron PySCF's, by up to 0.6 eV, and some metals' were off by as large a share or more. A small shift whose initial- and final-state parts nearly cancel can be off by a larger one. A member with unlike atoms of an element gives the sort that its note names. Unless the quantity names an element, that atom can be of another element from one member to the next, as the one that binds comes first. Outside metals each face has its own zero, its vacuum level, so a change of binding energy between faces includes that of their potentials, and spectra wouldn't show it as it stands. Members can differ in their site and coverage, and their own records have the known errors."], "members": [{"member": "0", "note": "2p3/2 of Ga in C2H6Ga, bonded to 2 C, and to 2 O of the surface; its sort is unchecked against measurements", "r²SCAN": 1120.95, "HSE06": 1120.97, "PBEsol": 1120.82}, {"member": "1", "note": "2p3/2 of Ga in CH3Ga, bonded to C, and to 3 O of the surface; its sort is unchecked against measurements", "r²SCAN": 1121.21, "HSE06": 1121.25, "PBEsol": 1121.07}], "agreement": {"margin": 0.1, "all methods": {"on_each_member's_sign": {"agree": 2, "disagree": 0}, "on_each_pair's_order": {"agree": 1, "disagree": 0}}, "HSE06 against r²SCAN": {"on_each_member's_sign": {"agree": 2, "disagree": 0}, "on_each_pair's_order": {"agree": 1, "disagree": 0}, "mean_difference": 0.03, "mean_absolute_difference_as_percent_of_the_mean_size": 0.0, "mean_absolute_difference_in_changes_between_members_as_percent_of_their_mean_size": 7.7}, "PBEsol against r²SCAN": {"on_each_member's_sign": {"agree": 2, "disagree": 0}, "on_each_pair's_order": {"agree": 1, "disagree": 0}, "mean_difference": -0.135, "mean_absolute_difference_as_percent_of_the_mean_size": 0.0, "mean_absolute_difference_in_changes_between_members_as_percent_of_their_mean_size": 3.8}}}, {"quantity": "C 1s binding energy from the clean face's vacuum level, in eV", "methods_and_checks": ["Plane-wave PAW DFT in VASP 6.6.1, as the difference of total energies with and without a core hole, corrected on a surface for the hole's periodic images. Each functional takes the same structure, which r²SCAN+rVV10 in our DFT code relaxed, mostly from a learned potential's proposal. Each element's binding energies are tied to one measured line, so the functionals' agreement on their size shows little, and it's their changes between members that test them. The runs have a frozen core, and on our test molecules r²SCAN's 2p shifts of Al, Si, P and S were on average 6 to 7% larger than all-electron PySCF's, by up to 0.6 eV, and some metals' were off by as large a share or more. A small shift whose initial- and final-state parts nearly cancel can be off by a larger one. A member with unlike atoms of an element gives the sort that its note names. Unless the quantity names an element, that atom can be of another element from one member to the next, as the one that binds comes first. Outside metals each face has its own zero, its vacuum level, so a change of binding energy between faces includes that of their potentials, and spectra wouldn't show it as it stands. Members can differ in their site and coverage, and their own records have the known errors."], "members": [{"member": "0", "note": "1s of C in C2H6Ga, bonded to 3 H and Ga; its sort is unchecked against measurements", "r²SCAN": 287.59, "HSE06": 287.6, "PBEsol": 287.67}, {"member": "1", "note": "1s of C in CH3Ga, bonded to 3 H and Ga; its sort is unchecked against measurements", "r²SCAN": 288.49, "HSE06": 288.51, "PBEsol": 288.56}], "agreement": {"margin": 0.1, "all methods": {"on_each_member's_sign": {"agree": 2, "disagree": 0}, "on_each_pair's_order": {"agree": 1, "disagree": 0}}, "HSE06 against r²SCAN": {"on_each_member's_sign": {"agree": 2, "disagree": 0}, "on_each_pair's_order": {"agree": 1, "disagree": 0}, "mean_difference": 0.015, "mean_absolute_difference_as_percent_of_the_mean_size": 0.0, "mean_absolute_difference_in_changes_between_members_as_percent_of_their_mean_size": 1.1}, "PBEsol against r²SCAN": {"on_each_member's_sign": {"agree": 2, "disagree": 0}, "on_each_pair's_order": {"agree": 1, "disagree": 0}, "mean_difference": 0.075, "mean_absolute_difference_as_percent_of_the_mean_size": 0.0, "mean_absolute_difference_in_changes_between_members_as_percent_of_their_mean_size": 1.1}}}, {"quantity": "shift from the substrate's own line, of a surface atom that the species has changed, in eV", "methods_and_checks": ["Plane-wave PAW DFT in VASP 6.6.1, as the difference of total energies with and without a core hole, corrected on a surface for the hole's periodic images. Each functional takes the same structure, which r²SCAN+rVV10 in our DFT code relaxed, mostly from a learned potential's proposal. Each element's binding energies are tied to one measured line, so the functionals' agreement on their size shows little, and it's their changes between members that test them. The runs have a frozen core, and on our test molecules r²SCAN's 2p shifts of Al, Si, P and S were on average 6 to 7% larger than all-electron PySCF's, by up to 0.6 eV, and some metals' were off by as large a share or more. A small shift whose initial- and final-state parts nearly cancel can be off by a larger one. A member with unlike atoms of an element gives the sort that its note names. Unless the quantity names an element, that atom can be of another element from one member to the next, as the one that binds comes first. Outside metals each face has its own zero, its vacuum level, so a change of binding energy between faces includes that of their potentials, and spectra wouldn't show it as it stands. Members can differ in their site and coverage, and their own records have the known errors."], "members": [{"member": "0", "note": "1s of surface O bonded to 2 Al, and to Ga of the species; its sort is unchecked against measurements", "r²SCAN": -0.47, "HSE06": -0.45, "PBEsol": -0.42}, {"member": "1", "note": "1s of surface O bonded to 2 Al, and to Ga of the species; its sort is unchecked against measurements", "r²SCAN": -0.23, "HSE06": -0.21, "PBEsol": -0.19}], "agreement": {"margin": 0.1, "all methods": {"on_each_member's_sign": {"agree": 2, "disagree": 0}, "on_each_pair's_order": {"agree": 1, "disagree": 0}}, "HSE06 against r²SCAN": {"on_each_member's_sign": {"agree": 2, "disagree": 0}, "on_each_pair's_order": {"agree": 1, "disagree": 0}, "mean_difference": 0.02, "mean_absolute_difference_as_percent_of_the_mean_size": 5.7, "mean_absolute_difference_in_changes_between_members_as_percent_of_their_mean_size": 0.0}, "PBEsol against r²SCAN": {"on_each_member's_sign": {"agree": 2, "disagree": 0}, "on_each_pair's_order": {"agree": 1, "disagree": 0}, "mean_difference": 0.045, "mean_absolute_difference_as_percent_of_the_mean_size": 12.9, "mean_absolute_difference_in_changes_between_members_as_percent_of_their_mean_size": 4.2}}}]}